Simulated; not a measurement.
{"formula": "PdSe2O5", "space_group": "C2/c", "property": "Seebeck coefficient against doping and temperature", "of": {"carriers": "electrons"}, "method": {"name": "Boltzmann equation at a constant relaxation time, on r²SCAN's bands with spin–orbit coupling and without rVV10", "program": "The DFT code and BoltzTraP2 26.3.1"}, "notes": ["BoltzTraP2 interpolated the bands from 239 k-points that symmetry leaves distinct, and misses further points near the edges by about 1 meV.", "Each mass is that of one parabolic band with as many electrons and the same conductivity or Seebeck coefficient. Those are of the electrons alone, and count the undoped crystal's own among them.", "While one sign of carrier conducts, the coefficient depends on how the relaxation time changes with energy, and not on its length. The second set of values has scattering in proportion to the density of states, which in doped crystals missed measurements by more, nearly always falling short, and sometimes had the wrong sign.", "The highest power factor is sought among the dopings of 10¹⁷ to 10²¹ per cm³ that give the coefficient the carriers' own sign, and leave the Fermi level within 0.5 eV of the gap.", "Doping only moves the Fermi level in the static crystal's bands, which is crude at 10²¹ per cm³. Phonon drag and polarons are left out, and whether the crystal can be so doped or so heated isn't calculated.", "The remaining notes are on the crystal's structure and ground state.", "In our tests on compounds of Rh, Ir, Pd, Pt or Au with oxygen or a halogen, the gap in r²SCAN+rVV10 was typically 30 to 50% narrower than HSE06's, which may itself be too wide."], "caution": "Some of these results are doubtful; see the notes after them.", "values": {"net_doping_per_cm3": [1e+18, 1e+19, 1e+20, 1e+21], "seebeck_coefficient_microvolt_per_K": {"300 K": [-661, -462, -264, -78], "600 K": [-718, -520, -322, -125], "900 K": [-561, -546, -350, -150]}, "seebeck_coefficient_with_scattering_by_density_of_states_microvolt_per_K": {"300 K": [-652, -454, -257, -71], "600 K": [-708, -509, -311, -112], "900 K": [-610, -533, -336, -134]}, "seebeck_coefficient_by_axis_microvolt_per_K": {"best conducting": {"300 K": [-664, -466, -268, -82], "600 K": [-725, -527, -328, -133], "900 K": [-459, -552, -359, -159]}, "second": {"300 K": [-658, -459, -261, -72], "600 K": [-710, -512, -313, -113], "900 K": [-703, -535, -336, -133]}, "third": {"300 K": [-652, -454, -260, -102], "600 K": [-760, -562, -366, -190], "900 K": [-765, -628, -432, -241]}}, "conductivity_over_relaxation_time_1e18_per_ohm_m_s": {"300 K": [0.012, 0.12, 1.2, 11], "600 K": [0.011, 0.11, 1.1, 11], "900 K": [0.014, 0.11, 1.0, 9.8]}, "conductivity_over_relaxation_time_by_axis_1e18_per_ohm_m_s": {"best conducting": {"300 K": [0.018, 0.18, 1.8, 18], "600 K": [0.018, 0.18, 1.8, 18], "900 K": [0.024, 0.17, 1.7, 17]}, "second": {"300 K": [0.017, 0.17, 1.7, 16], "600 K": [0.016, 0.16, 1.6, 14], "900 K": [0.016, 0.14, 1.4, 12]}, "third": {"300 K": [0.00035, 0.0035, 0.034, 0.34], "600 K": [0.00037, 0.0037, 0.037, 0.42], "900 K": [0.00055, 0.0046, 0.046, 0.53]}}, "undoped_seebeck_coefficient_microvolt_per_K": {"600 K": -99, "900 K": -95}, "undoped_seebeck_coefficient_with_scattering_by_density_of_states_microvolt_per_K": {"600 K": -416, "900 K": -275}, "undoped_seebeck_coefficient_by_axis_microvolt_per_K": {"best conducting": {"600 K": 249, "900 K": 134}, "second": {"600 K": -981, "900 K": -696}, "third": {"600 K": -748, "900 K": -622}}, "undoped_conductivity_over_relaxation_time_1e18_per_ohm_m_s": {"600 K": 0.00012, "900 K": 0.0085}, "undoped_conductivity_over_relaxation_time_by_axis_1e18_per_ohm_m_s": {"best conducting": {"600 K": 0.00025, "900 K": 0.018}, "second": {"600 K": 9.6e-05, "900 K": 0.0068}, "third": {"600 K": 2.5e-06, "900 K": 0.00025}}, "undoped_carriers_of_each_sign_per_cm3": {"600 K": 5600000000000000.0, "900 K": 4.6e+17}, "fermi_level_above_the_conduction_band_bottom_eV": {"300 K": [-0.14, -0.08, -0.02, 0.09], "600 K": [-0.33, -0.21, -0.09, 0.08], "900 K": [-0.51, -0.35, -0.17, 0.05]}, "conductivity_mass_in_electron_masses": {"300 K": [2.4, 2.4, 2.4, 2.5], "600 K": [2.5, 2.5, 2.5, 2.6], "900 K": [2.7, 2.7, 2.7, 2.9]}, "seebeck_mass_in_electron_masses": {"300 K": [3.7, 3.6, 3.5, 2.7], "600 K": [2.9, 2.9, 2.8, 2.4], "900 K": [2.4, 2.4, 2.3, 2.0]}, "highest_power_factor_over_relaxation_time_1e10_W_per_m_K2_s": {"300 K": 10, "600 K": 19, "900 K": 23}, "doping_at_that_power_factor_per_cm3": {"300 K": 3e+20, "600 K": 6e+20, "900 K": 7e+20}, "seebeck_coefficient_at_that_power_factor_microvolt_per_K": {"300 K": -170, "600 K": -173, "900 K": -183}, "gap_of_these_bands_eV": 1.23}, "structure": {"cell": {"a": 12.172, "b": 5.598, "c": 7.065, "beta": 107.59}, "sites": [["Pd", "4a", 0, 0, 0], ["Se", "8f", 0.1397, 0.4115, 0.3208], ["O", "4e", 0, 0.5509, 0.25], ["O", "8f", 0.1296, 0.2299, 0.1266], ["O", "8f", 0.1292, 0.2314, 0.5076]], "relaxed_in": "r²SCAN+rVV10", "starting_structure": "a measured one from the Crystallography Open Database"}, "ground_state": {"method": "r²SCAN+rVV10", "program": "dft", "energy_above_hull_meV_per_atom": 0, "magnetic_order": "none"}, "notes_on_the_results": {"notes": ["The undoped crystal's own electrons and holes change the coefficient by 10 μV/K or more up to 10¹⁸ per cm³ at 900 K, and the second set's often at heavier doping and lower temperature too. Those values hang on the gap, and on giving electrons and holes the same relaxation time. r²SCAN usually makes a gap too narrow. HSE06 gives these bands a gap of 2.84 eV.", "The bands have a gap of 1.23 eV, against a gap of 1.25 eV without spin–orbit coupling.", "Within 0.3 eV of their bottom, the conduction bands have minima at the zone-boundary point k = (0.5, 0.5, 0) (one valley). Here k is in the reciprocal axes of the conventional cell. Valleys with a barrier of under 15 meV between them count as one.", "The undoped values hang on the gap, and the coefficient above all on the assumption that electrons and holes have the same relaxation time. At 600 K they hold only for a perfect crystal, since a real one's defects can outnumber so few carriers. At 600 K the coefficient can be tens of μV/K off, since the sums count no state over 18 kT from the Fermi level. At 300 K the gap is too wide for the sums to give them.", "The values without an axis are for grains of all orientations side by side. In so low a symmetry the axes are the conductivity's principal ones, which are found anew at each doping and temperature. It can conduct under 5% as well along the third as it does at best, so the coefficient there is of little use, and a few carriers of the other sign can set it."], "on_the_method": {"known_error": "In our only tests with gaps over 1 eV in r²SCAN, on three oxides and TiCoSb, whose gaps reach 2.2 eV, it fell short of all 14 measured coefficients, typically by a third."}}, "run_times": {"this_property": ["r²SCAN single point, 2 runs (16 atoms): 14 s (48 k-points) and 14 s (200 k-points) on 4 vCPUs.", "r²SCAN single point with band energies (16 atoms, 48 k-points, bands at 88 k-points): 10 s on 16 vCPUs (AMD EPYC).", "r²SCAN single point with band energies (16 atoms, 48 k-points, bands at 26 k-points): 13 s on 4 vCPUs (Intel Xeon 6975P-C).", "r²SCAN+SOC single point with band energies, 2 runs (16 atoms, 48 k-points): 29 s (bands at 58 k-points) and 66 s (bands at 201 k-points) on 16 vCPUs (AMD EPYC).", "BoltzTraP2, band interpolation and Boltzmann transport (16 atoms, 9 bands, 239 irreducible k-points): 3 s on 4 vCPUs (AMD EPYC).", "BoltzTraP2, band interpolation and search for valleys (16 atoms, 9 bands, 239 irreducible k-points): 2 s on 4 vCPUs (AMD EPYC).", "Together these used 31 vCPU-minutes."]}}